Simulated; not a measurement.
{"formula": "SbO2", "space_group": "Pna2_1", "property": "relaxed structure and ground state", "method": {"name": "BEEF-vdW", "program": "VASP 6.6.1", "in_general": "The crystal is relaxed with density functional theory in VASP, a plane-wave PAW code, using BEEF-vdW, a nonlocal van der Waals functional that was trained on molecules, solids and surfaces, with spin. DFT starts from a learned potential's guess (PET-MAD or PET-OMat) where that lies near the starting structure, and from the starting structure too where the guess goes far. A few collinear magnetic orders are tried wherever a moment survives, and the relaxation keeps the starting symmetry unless such an order lowers it. All this is at 0 K, for perfectly ordered crystals, without zero-point energy, spin–orbit coupling or a Hubbard U. VASP gives the energies, forces and stresses, and our own optimiser moves the atoms and the cell, with the stress corrected for the finite cutoff.", "caveats": ["This is the usual orthorhombic Sb₂O₄. An early report has it as cubic."]}, "values": {"volume_Å3_per_atom": 13.77, "density_g_per_cm3": 6.18, "formation_energy_eV_per_atom": -1.318, "band_gap_eV": 1.96, "least_direct_gap_eV": 1.96, "magnetic_order": "none"}, "structure": {"cell": {"a": 5.582, "b": 4.928, "c": 12.019}, "sites": [["Sb", "4a", 0.0189, 0.0392, 0], ["Sb", "4a", 0.1315, 0.501, 0.2486], ["O", "4a", 0.0821, 0.793, 0.8077], ["O", "4a", 0.1548, 0.6656, 0.4061], ["O", "4a", 0.1443, 0.288, 0.6895], ["O", "4a", 0.1795, 0.3401, 0.0942]], "relaxed_in": "BEEF-vdW", "starting_structure": "a measured one from the Crystallography Open Database", "before_relaxation": {"space_group": "Pna2_1", "cell": {"a": 5.434, "b": 4.809, "c": 11.779}, "sites": [["Sb", "4a", 0.0225, 0.0358, 0], ["Sb", "4a", 0.1273, 0.5008, 0.2483], ["O", "4a", 0.0822, 0.7979, 0.8052], ["O", "4a", 0.1482, 0.668, 0.4076], ["O", "4a", 0.1512, 0.2946, 0.6912], ["O", "4a", 0.1825, 0.3428, 0.0952]]}}, "measured": ["Measured at an unlisted temperature: a = 5.434 Å, b = 4.809 Å and c = 11.779 Å (Amador et al., Inorganic Chemistry, 1988; COD 9012516). The relaxed volume is 7.4% larger. In the measured cell, the relaxed fractional coordinates put every atom within 0.06 Å of its measured place."], "notes_on_the_results": {"notes": ["Relaxed SbO₂: space group Pna2_1, 24 atoms in the primitive cell, 13.77 Å³ per atom, 6.18 g/cm³", "Neighbours: Sb1 has 6 O (4 at 2.07 to 2.29 and 2 at 2.63 to 2.94 Å) [1 more O at 3.20 Å]. Sb2 has 6 O at 1.99 to 2.06 Å [SbO₆ octahedron, angles 80 to 100°]. O1 has 3 Sb (1 at 2.01, 1 at 2.03 and 1 at 2.63 Å, the nearest two 135° apart). O2 has 3 Sb (1 at 2.06, 1 at 2.08 and 1 at 2.23 Å). O3 has 3 Sb (1 at 1.99, 1 at 2.02 and 1 at 2.94 Å, the nearest two 136° apart). O4 has 3 Sb (1 at 2.04, 1 at 2.07 and 1 at 2.29 Å). The shortest Sb–Sb distance is 3.48 Å.", "Formation energy: −1.318 eV per atom, from rhombohedral Sb (space group R-3m) and O₂ molecules.", "Magnetism: no moments survive from a start with parallel spins.", "Band gap (BEEF-vdW): 1.96 eV, direct, at a point near k = (0, 0, 0.22). The valence bands are as high at Γ, to within 0.01 eV. Here k is in the reciprocal axes of the conventional cell."]}, "run_times": {"this_calculation": ["VASP, BEEF-vdW single point, 2 runs (24 atoms): 1.8 min (60 k-points) and 3.3 min (18 k-points, spin-polarised, light settings) on 32 vCPUs.", "The learned potential PET-OMat, finite-difference Hessian to precondition DFT's relaxation (24 atoms): 12 s on 4 vCPUs (Intel Xeon).", "VASP, BEEF-vdW relaxation (24 atoms, 18 k-points, 5 steps): 3.6 min on 32 vCPUs (Intel Xeon).", "VASP, BEEF-vdW single point with band energies (24 atoms, 24 k-points, bands at 91 k-points): 7.6 min on 32 vCPUs (AMD EPYC).", "Together these used 8.7 vCPU-hours."]}}